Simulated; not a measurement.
{"formula": "NaAl2O2(PO4)", "space_group": "C2/c", "property": "refractive index and optical absorption", "method": {"name": "r²SCAN by independent particles, moved to HSE06's gap, without excitons, local fields, phonons or spin–orbit coupling", "program": "dft", "known_error": "In our tests on 54 crystals with direct gaps over 1.2 eV, it missed the refractive index measured below the gap by 3% on average, while Abbe numbers were about a quarter too high, and absorption near the edge was often only half the measured."}, "notes": ["The onsets share the error of HSE06's gap. In our tests on 19 crystals other than halides to which it gave over 6 eV, HSE06 missed the measured gap, mostly an edge of absorption, by 0.65 eV on average, and was usually too narrow.", "The remaining notes are on the crystal's structure and ground state.", "The gap in r²SCAN is typically 20 to 30% too narrow, by our tests."], "structure": {"cell": {"a": 8.484, "b": 10.625, "c": 5.627, "beta": 114.45}, "sites": [["Na", "4e", 0, 0.1006, 0.25], ["Al", "8f", 0.1285, 0.4212, 0.1554], ["P", "4e", 0, 0.8097, 0.25], ["O", "8f", 0.0857, 0.267, 1.0005], ["O", "8f", 0.1234, 0.4447, 0.4657], ["O", "8f", 0.132, 0.1023, 0.7115]], "relaxed_in": "r²SCAN", "starting_structure": "a calculated one from the Alexandria database"}, "values": {"refractive_index_at_long_wavelengths": 1.56, "electronic_permittivity": 2.44, "refractive_index_at_589_nm": 1.57, "refractive_index_at_589_nm_by_polarisation": {"along a": 1.56, "along b": 1.57, "perpendicular to the ab plane": 1.58}, "birefringence_at_long_wavelengths": 0.013, "birefringence_at_589_nm": 0.014, "abbe_number": 81, "onset_of_direct_absorption_at_1_per_μm_eV": 6.61, "onset_above_band_gap_eV": 0.18, "onset_of_direct_absorption_at_10_per_μm_eV": 8.63, "direct_absorption_at_589_nm_per_μm": 0, "efficiency_of_an_ideal_solar_cell_0.5_μm_thick_by_direct_absorption_percent": 0.0}, "ground_state": {"method": "r²SCAN", "program": "dft", "energy_above_hull_meV_per_atom": 41, "magnetic_order": "none"}, "notes_on_the_results": {"notes": ["Every transition is moved up by 1.12 eV, which makes the least direct gap 6.47 eV, as in HSE06. The band gap in HSE06 is 6.43 eV, and without phonons nothing is absorbed between the two.", "The transition across r²SCAN's least direct gap, at Γ, is weak: its Kane energy 2|p|²/m is 0.96 eV, as a mean over polarisations. The first transition at that point whose mean Kane energy is 1 eV or more lies 0.77 eV higher.", "Some polarisation reaches 1 per μm at 6.49 eV, and at 7.63 eV all of them do, a spread of 1.14 eV. The first polarisation lies at 44° from a and the last along b, 90° apart.", "Up to 13 eV, the mean ε₂, smoothed by 0.1 eV, has a peak of 2.8 at 12.0 eV."]}, "run_times": {"this_property": ["HSE06 single point with band energies (20 atoms, 24 k-points, bands at 3 k-points): 16 s on 16 vCPUs (Intel Xeon).", "r²SCAN single point with independent-particle optics (20 atoms, 80 k-points, 110 bands, k·p interpolation between the k-points): 49 s on 4 vCPUs (Intel Xeon).", "r²SCAN single point with independent-particle optics (20 atoms, 80 k-points, 1 k-point for the optics, 35 empty bands): 22 s on 4 vCPUs (Intel Xeon).", "Together these used 9.0 vCPU-minutes."]}}